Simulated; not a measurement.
{"formula": "Li3B7O12", "space_group": "P-1", "property": "large polarons", "method": {"name": "r²SCAN, by Fröhlich's model and Feynman's solution of it, from the band masses, the Born charges and the vibrations at Γ", "program": "dft", "known_error": "In our tests on six simple semiconductors and halides, the electrons' coupling lay within 20% of the value that follows from measurements in five (listed by Devreese, arXiv:cond-mat/0004497) and was half of it in CuCl (whose measured phonon we took from memory), and holes, edges of d or f bands and compounds of Pb, Bi or Po weren't tested."}, "notes": ["Masses are in electron masses, at the polar phonons' energy from each band edge, and α is the Fröhlich coupling. The model leaves out short-range forces, which can trap a carrier whatever its α.", "Here k is in the reciprocal vectors of the cell that is given.", "The remaining notes are on the crystal's structure and ground state.", "The gap in r²SCAN is typically 20 to 30% too narrow, by our tests."], "caution": "Some of these results are doubtful; see the notes after them.", "structure": {"cell": {"a": 6.493, "b": 7.842, "c": 8.524, "alpha": 91.91, "beta": 104.94, "gamma": 99.42}, "sites": [["Li", "2i", 0.0151, 0.3061, 0.1857], ["Li", "2i", 0.2178, 0.8005, 0.5303], ["Li", "2i", 0.4862, 0.9238, 0.1929], ["B", "2i", 0.0435, 0.7096, 0.1865], ["B", "2i", 0.0935, 0.0363, 0.7021], ["B", "2i", 0.2145, 0.1367, 0.9944], ["B", "2i", 0.2494, 0.1322, 0.4632], ["B", "2i", 0.2668, 0.504, 0.7728], ["B", "2i", 0.3859, 0.5735, 0.2119], ["B", "2i", 0.4418, 0.275, 0.2761], ["O", "2i", 0.0357, 0.8293, 0.3176], ["O", "2i", 0.0507, 0.1365, 0.3545], ["O", "2i", 0.0593, 0.2381, 0.9742], ["O", "2i", 0.0646, 0.4677, 0.7925], ["O", "2i", 0.2253, 0.0282, 0.8686], ["O", "2i", 0.2616, 0.0563, 0.6074], ["O", "2i", 0.2716, 0.7048, 0.1901], ["O", "2i", 0.3165, 0.4146, 0.2564], ["O", "2i", 0.3277, 0.6586, 0.7129], ["O", "2i", 0.3603, 0.1361, 0.1424], ["O", "2i", 0.4093, 0.3899, 0.8143], ["O", "2i", 0.4399, 0.1987, 0.4303]], "relaxed_in": "r²SCAN", "starting_structure": "a measured one from the Crystallography Open Database"}, "values": {"electron_frohlich_coupling": 2.51, "electron_polaron_binding_meV": 242, "electron_polaron_mass_m_e": 1.2, "hole_frohlich_coupling": 7.5, "hole_polaron_binding_meV": null, "hole_polaron_mass_m_e": null, "mean_longitudinal_polar_phonon_meV": 93}, "ground_state": {"method": "r²SCAN", "program": "dft", "energy_above_hull_meV_per_atom": 0, "magnetic_order": "none"}, "notes_on_the_results": {"notes": ["ε∞ is 2.45 and ε₀ is 5.54, and 1/ε∞ − 1/ε₀, as a mean over directions, is 0.225. The longitudinal polar modes that screen most lie between 25 and 187 meV. One mean stands for them only roughly.", "Electrons, at Γ: the conductivity mass is 0.74, and α uses ⟨√m⟩² = 0.74. Summed over the polar modes, α is 2.51, and with a mean phonon of 93 meV the length √(ħ/2mω) is 7.4 Å. The polaron is bound by 242 meV, and its mass is 1.2.", "Holes, at the zone-boundary point k = (0, 0.5, −0.5): the conductivity mass is 5.5, and α uses ⟨√m⟩² = 6.8. Summed over the polar modes, α is 7.50, and with a mean phonon of 94 meV the length √(ħ/2mω) is 2.4 Å. The polaron is bound by 836 meV, and its mass is 400. With the band's anisotropy, the coupling is taken to add to the polaron's mass as α = 9.22 would in a round band. By direction and band, the masses run from about 2.9 to 19 or more, so one mass stands for them only roughly. The polaron's binding and mass count as no value, since so strongly coupled a carrier may well trap itself and hop, which a large polaron's model doesn't describe. At Γ the valence bands are within 0.05 eV of this edge, which a parabola with that conductivity mass wouldn't be, so the holes' values are rough."]}, "run_times": {"this_property": ["r²SCAN DFPT Γ-point phonons, permittivity and Born charges with their ground state (44 atoms, 24 k-points, further k-points of its own for the field's response): 2.6 min on 16 vCPUs (Intel Xeon).", "r²SCAN single point with band energies, 2 runs (44 atoms, 24 k-points, bands at 189 k-points): 25 to 36 s each on 16 vCPUs (Intel Xeon).", "Together these used 59 vCPU-minutes."]}}